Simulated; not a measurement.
{"formula": "Tm2Ni21B6", "space_group": "Fm-3m", "property": "magnetic ground state among collinear orders", "method": {"name": "r²SCAN", "program": "our DFT code", "known_error": "On metals of V to Ni other than oxides and halides in our tests, it told rightly whether a magnet has a net moment or is an antiferromagnet in 82 of 96, made strong magnets' net moments 14% too large on average, and gave moments to 13 of 22 that have no magnetic order. Its competing phases and elements may have used any of our builds. Put on one zero, their energies agreed within 0.13 meV per atom in nine of ten, but about one magnetic run in fifty ended in another state."}, "notes": ["The moments are spins alone, and a site's is that within a sphere whose radius is about 0.4 of its atom's shortest bond.", "A label such as Ni1 counts that element's sites, in the structure's order.", "Moments that are too large can reverse the polarisation's sign, as they do in iron.", "Tm is calculated as trivalent, with its 4f electrons held in the core, so their moment and levels are left out. Its PAW file is pslibrary's, regenerated with an added f projector that was set by agreement with VASP.", "In our tests r²SCAN made most magnetic metals' net moments too large, a few by over half. A weak moment can be several times too large, and even a large one may not be real."], "caution": "Some of these results are doubtful; see the notes after them.", "structure": {"cell": {"a": 10.541}, "sites": [["Tm", "8c", 0.25, 0.25, 0.25], ["Ni", "4a", 0, 0, 0], ["Ni", "32f", 0.3873, 0.3873, 0.3873], ["Ni", "48h", 0, 0.1685, 0.1685], ["B", "24e", 0.2705, 0, 0]], "relaxed_in": "r²SCAN", "starting_structure": "a measured one from the Crystallography Open Database"}, "values": {"magnetic_order_without_4f_moments": "ferromagnetic", "kind_of_order_is_decided_in_this_method": true, "net_moment_without_4f_moments_μB_per_formula_unit": 1.01, "magnetisation_without_4f_moments_T": 0.04, "site_moments_without_4f_moments_μB": {"Ni1": 0.41, "Ni3": 0.06}, "spin_polarisation_at_fermi_level_percent_without_4f_moments": -12, "list_of_orders": [{"order": "parallel spins", "energy_meV_per_magnetic_atom": 0}, {"order": "spins opposed in half of the Ni1–Ni1 pairs at 7.45 Å", "energy_meV_per_magnetic_atom": 6.9}, {"order": "no moments", "energy_meV_per_magnetic_atom": 14.2}]}, "ground_state": {"method": "r²SCAN", "program": "our DFT code", "energy_above_hull_meV_per_atom": 0}, "notes_on_the_results": {"notes": ["By their coarse meshes of k-points, the list's energies can be several meV off.", "The polarisation is averaged over about 0.1 eV, and is negative since it favours the minority spin.", "DFT often gives a metal weak moments, outside its 4f shells, that the real one lacks, so this one's may not be real. In the real crystal, ordered 4f spins can induce such weak moments, and set their order.", "This is the lowest state found from four collinear starts. The list's distances and energies, per magnetic atom, are from rougher runs with fewer k-points, on the structure relaxed from parallel spins. With the full k-points, and relaxed only where that promised a gain, the best other state lies 5.1 meV per magnetic atom higher. The atoms that count as magnetic here are 5% of the Ni."]}}